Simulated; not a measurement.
{"material": "amorphous Co₇₄Zr₁₉Mo₇", "nominal_atomic_percent": {"Co": 74.0, "Mo": 7.0, "Zr": 19.0}, "how_its_cells_were_made": "The learned potential PET-OMat-S 1.0 cooled 4 melts of about 100 atoms (starting temperature 1700 to 1900 K) at 13 to 15 K/ps, with its pressure corrected to DFT's, to 45% of their starting temperature, and then to 300 K in a few ps. VASP, in r²SCAN at one k-point, with collinear spin from a ferromagnetic start, then relaxed each glass's atoms and volume at 0 K. So fast a quench leaves more disorder than a real glass has, and the composition may really crystallise or unmix.", "cell": "Number 3 of 4. One cell's values scatter about the glass's.", "atoms_in_the_cell": {"Co": 74, "Mo": 7, "Zr": 19}, "structure": {"method": "A learned potential's quench, relaxed in r²SCAN by VASP.", "cubic_cell_side_angstrom": 11.002, "positions_angstrom": {"Co": [[5.18, 10.24, 5.37], [7.17, 3.97, 10.94], [4.48, 1.53, 8.92], [5.21, 10.44, 9.37], [4.21, 7.28, 1.44], [9.45, 2.99, 9.85], [9.91, 2.44, 2.7], [9.81, 4.89, 3.47], [0.95, 3.76, 2.62], [6.31, 4.68, 6.3], [0.51, 2.02, 8.76], [2.67, 10.76, 1.38], [7.97, 3.82, 2.39], [3.09, 9.79, 3.45], [7.76, 1.3, 2.95], [3.06, 0.34, 5.14], [3.19, 4.8, 9.14], [10.16, 4.85, 8.66], [2.67, 2.55, 10.21], [10.63, 10.97, 7.38], [8.43, 0.42, 7.19], [4.3, 3.51, 2.52], [8.69, 9.36, 2.47], [6.79, 8.1, 1.81], [9.35, 6.8, 9.72], [7.5, 9.42, 5.98], [6.21, 2.38, 1.45], [7.38, 5.39, 4.21], [5.02, 6.51, 7.92], [4.79, 3.23, 10.86], [6.13, 0.21, 7.32], [0.93, 9.88, 5.23], [7.34, 2.67, 6.75], [7.63, 7.81, 4.21], [0.9, 6.25, 10.06], [10.81, 7.03, 7.96], [1.99, 8.04, 1.15], [0.95, 4.0, 9.82], [1.43, 8.54, 9.81], [4.86, 4.9, 4.54], [3.96, 4.69, 6.86], [7.01, 0.9, 5.14], [5.2, 5.47, 10.32], [0.65, 10.34, 0.45], [5.63, 8.82, 7.34], [2.86, 2.71, 7.86], [0.84, 7.32, 5.96], [7.75, 6.32, 0.21], [0.47, 9.57, 2.72], [3.76, 10.82, 7.33], [6.23, 3.11, 3.91], [4.85, 9.47, 1.9], [3.37, 6.98, 10.24], [8.55, 6.52, 2.4], [6.76, 9.99, 3.62], [0.58, 6.21, 2.2], [3.17, 5.72, 3.09], [4.47, 0.81, 0.2], [3.72, 9.35, 10.87], [6.93, 6.94, 6.33], [7.53, 9.95, 8.81], [0.86, 5.47, 4.48], [8.21, 7.93, 7.99], [3.62, 8.81, 8.57], [1.21, 9.23, 7.54], [2.86, 2.15, 1.47], [9.87, 8.89, 6.6], [8.57, 2.08, 0.77], [10.23, 9.02, 9.04], [8.25, 8.72, 10.7], [9.86, 0.19, 1.71], [5.31, 3.78, 8.54], [3.0, 6.17, 5.49], [8.45, 3.07, 4.7]], "Mo": [[10.88, 3.03, 4.97], [2.01, 7.73, 3.74], [3.13, 8.72, 5.97], [1.3, 1.38, 6.38], [0.51, 2.04, 0.47], [9.69, 2.58, 7.35], [2.39, 6.86, 7.91]], "Zr": [[5.92, 7.94, 10.11], [6.93, 10.71, 0.8], [6.98, 1.84, 9.35], [5.87, 5.42, 1.91], [5.08, 7.68, 4.16], [7.57, 5.09, 8.69], [9.52, 0.11, 4.68], [4.77, 0.9, 3.14], [2.08, 0.1, 9.38], [2.68, 3.4, 4.56], [4.83, 2.12, 6.18], [9.27, 5.54, 6.11], [10.16, 7.83, 4.09], [1.25, 0.97, 3.25], [1.13, 4.51, 7.06], [2.56, 4.86, 0.78], [9.97, 4.7, 0.65], [10.37, 8.05, 0.79], [9.69, 0.32, 9.93]]}}, "density": {"method": "The volume that VASP's r²SCAN gave after the learned potential's quench.", "known_error": "Against 31 measured amorphous metals it was 3% high on average, and its root-mean-square error in a change was 9%.", "g_per_cm3": 8.44}}